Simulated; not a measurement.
{"formula": "BaLaAu2Sb2", "space_group": "P6_3/mmc", "property": "orbital make-up of the electronic states", "method": {"name": "r²SCAN+rVV10, with Löwdin's projections of the states", "program": "our DFT code", "known_error": "In our tests on 61 crystals, our DFT code and VASP agreed within 0.05 eV on a centre and 1 point on a share nine times in ten, but another choice of orbitals often changes a share by 10 to 60% of itself, and typically moves a centre by 0.1 eV, or by 0.3 for an early metal's d and 0.7 for a metal's p."}, "notes": ["Our DFT code projects the states on free atoms' orbitals, made orthogonal by Löwdin's method, and our own script averages over energy, so counts and shares are approximate.", "A shell's centre is the mean energy of the middle 80% of its filled states, over all its element's atoms, and its marks are the means around their 10% and 90% points. Its count includes its share of the bonds, so a formally empty shell has one too.", "Energies are from the Fermi level, and states are counted down to −12 eV, or −17 for Ba 5p, La 5d, Sb 5s and Sb 5p. A shell may have gaps between its marks, so its centre is a mean and needn't be a level. Weight in a distant band can pull a mark far out, and the centre too.", "Densities of states are of both spins, and are converged to about 5%, except beside narrow peaks and in dips. Those at the Fermi level are averaged over about 0.1 eV, so beside a steep edge they take in its tail.", "The rest of the states lies in shells that aren't named, such as most elements' outer s, or in no orbital, as between the atoms. Most metals' empty p shells aren't projected on, so their neighbours' counts and shares take in part of that weight.", "The empty d shell of Ba is projected on for the shares, and not for the counts.", "The d shells of Ba and La are wide enough to take in part of the neighbours' states, so their weight in the filled states and at the Fermi level can be too high.", "The f shell of La is empty in the free atom, so its count is mixed in from other states, and its weight in the filled states and at the Fermi level depends much on the projection.", "These states are calculated without spin–orbit coupling, which would split Au 5d, Ba 5p and Sb 5p."], "values": {"filled_shells": {"Ba 5p": {"electrons_per_atom": 6.0, "centre_eV": -13.89, "lower_mark_eV": -14.0, "upper_mark_eV": -13.5}, "La 5d": {"electrons_per_atom": 2.2, "centre_eV": -2.67, "lower_mark_eV": null, "upper_mark_eV": -0.2}, "La 4f": {"electrons_per_atom": 0.2, "centre_eV": -2.31, "lower_mark_eV": -5.3, "upper_mark_eV": -0.3}, "Au 5d": {"electrons_per_atom": 9.6, "centre_eV": -4.85, "lower_mark_eV": -5.6, "upper_mark_eV": -3.5}, "Sb 5s": {"electrons_per_atom": 1.7, "centre_eV": -9.47, "lower_mark_eV": -10.2, "upper_mark_eV": -4.8}, "Sb 5p": {"electrons_per_atom": 4.1, "centre_eV": -2.62, "lower_mark_eV": -5.7, "upper_mark_eV": -1.0}}, "states_at_the_fermi_level_per_eV_per_atom": 0.38, "mean_states_per_eV_per_atom_in_ranges_from_the_fermi_level": {"−1.5 to 0 eV": 0.52, "−0.3 to 0 eV": 0.53, "0 to 0.3 eV": 0.25, "0 to 1.5 eV": 0.3}, "shares_at_the_fermi_level_percent": {"La 5d": 38, "Sb 5p": 21, "Ba 5d": 14, "Au 5d": 8, "La 4f": 2, "the rest": 16}, "states_at_the_fermi_level_per_eV_per_atom_of_its_element": {"Ba 5d": 0.33, "La 5d": 0.87, "La 4f": 0.052, "Au 5d": 0.089, "Sb 5s": 0.004, "Sb 5p": 0.24}}, "structure": {"cell": {"a": 4.686, "c": 18.089}, "sites": [["Ba", "2a", 0, 0, 0], ["La", "2b", 0, 0, 0.25], ["Au", "4f", "1/3", "2/3", 0.1569], ["Sb", "4f", "1/3", "2/3", 0.6256]], "relaxed_in": "r²SCAN+rVV10", "starting_structure": "a calculated one, made by putting other elements into a structure from the Materials Project or the Crystallography Open Database and relaxing it with the learned potential PET-OMat"}, "ground_state": {"method": "r²SCAN+rVV10", "program": "our DFT code", "energy_above_hull_meV_per_atom": 2, "magnetic_order": "none"}, "notes_on_the_results": {"notes": ["Part of La 5d lies far down, among the s bands, which pull its lower mark down to −7.2 eV, so that isn't given as a value.", "Within 1.5 eV of the Fermi level the density of states, per eV and atom and averaged over about 0.1 eV, is highest (1.18) at −1.25 eV. It stays above half of that from −1.73 to −1.07 eV, which reaches beyond those 1.5 eV. Within 1.5 eV of the Fermi level it is lowest (0.097) at +0.80 eV."]}, "run_times": {"this_property": ["Our DFT code, r²SCAN+rVV10 single point with density of states, 2 runs (12 atoms, 243 k-points, 1,024-point k-mesh for the density of states): 27 to 32 s each on 16 vCPUs (AMD EPYC).", "Of these, the runs added for the analysis of the shells (methods run: r²SCAN+rVV10) used 8.5 vCPU-minutes.", "Of these, the runs added for the analysis of the Fermi level (methods run: r²SCAN+rVV10) used 7.2 vCPU-minutes.", "A calculation may also rest on runs that weren't added for it."]}}